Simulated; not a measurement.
{"formula": "CeBeGeH", "space_group": "P4/nmm", "property": "relaxed structure and formation energy", "method": {"name": "r²SCAN", "program": "dft", "known_error": "On compounds other than oxides and halides in our tests, it missed measured formation enthalpies by 0.06 eV per atom and volumes by 1.6% on average. Its competing phases and elements may have used any of our builds. Put on one zero, their energies agreed within 0.13 meV per atom in nine of ten, but about one magnetic run in fifty ended in another state."}, "notes": ["A learned potential took the relaxation's first steps, and DFT finished it. No distortion of lower symmetry was looked for, except any that an order of spins or orbitals brings, so the crystal may be unstable against one.", "The hull is built from a list of measured and predicted phases of these elements, in the same method. Most of those were relaxed by a learned potential and then loosely by DFT, which in a few left the potential's cell as it was.", "The states at the Fermi level are averaged over about 0.1 eV.", "The formation energy leaves out zero-point energy, which matters with so much hydrogen.", "The formation energy is relative to fcc Ce, hcp Be, diamond Ge and H₂ molecules.", "r²SCAN leaves the 4f electron of trivalent Ce at the Fermi level, which can make an insulator a metal. A partly filled 4f shell has several states in r²SCAN, and a calculation can end in one that is up to 0.1 eV per atom above the lowest.", "r²SCAN can give a metal moments that are too large, or that the real one lacks, and can choose the wrong order.", "The moment on Ce is the spin alone, without the orbital moment, which opposes the spin and is usually larger."], "caution": "Some of these results are doubtful; see the notes after them.", "structure": {"origin_choice": 2, "cell": {"a": 4.026, "c": 7.515}, "sites": [["Ce", "2c", 0.25, 0.25, 0.329], ["Be", "2a", 0.75, 0.25, 0], ["Ge", "2c", 0.25, 0.25, 0.8294], ["H", "2b", 0.75, 0.25, 0.5]], "relaxed_in": "r²SCAN", "before_relaxation": {"source": "a calculated one, made by putting other elements into a structure from the Materials Project or the Crystallography Open Database and relaxing it with the learned potential PET-OMat", "space_group": "P4/nmm", "origin_choice": 2, "cell": {"a": 4.044, "c": 7.202}, "sites": [["Ce", "2c", 0.25, 0.25, 0.3282], ["Be", "2a", 0.75, 0.25, 0], ["Ge", "2c", 0.25, 0.25, 0.8217], ["H", "2b", 0.75, 0.25, 0.5]]}}, "values": {"formation_energy_eV_per_atom": -0.61, "energy_above_hull_meV_per_atom": 104, "cohesive_energy_eV_per_atom": 4.11, "band_gap_eV": 0.0, "states_at_fermi_level_per_eV_per_atom": 0.26, "unenhanced_sommerfeld_coefficient_mJ_per_K2_per_mol_of_atoms": 0.61, "density_g_per_cm3": 6.07, "volume_Å3_per_atom": 15.23, "magnetic_order": "ferromagnetic", "kind_of_order_is_decided_in_this_method": false, "net_moment_μB_per_formula_unit": 0.99, "dimensions_of_bonding": 3, "is_polar": false, "nearest_neighbours_Å": {"Be–Ge": 2.39, "Ce–H": 2.39}, "neighbours": {"Ce": "4 H at 2.39 Å, 4 Ge at 3.09 Å, 4 Be at 3.19 Å and 4 Ce at 3.84 Å [2 more Ge at 3.75 to 3.76 Å]", "Be": "4 Ge at 2.39 Å [tetrahedron, angles 107 to 115°]", "Ge": "4 Be at 2.39 Å and 4 Ce at 3.09 Å", "H": "4 Ce at 2.39 Å [HCe₄ tetrahedron, angles 107 to 115°]"}, "shortest_distances_of_other_pairs_Å": {"Be–Be": 2.85, "Ge–Ge": 3.83}, "lowest_mixture_of_other_formulas": [{"formula": "CeGeH", "space_group": "Cmcm", "share_of_atoms": 0.75, "formation_energy_eV_per_atom": -0.83, "structure_is_from": "Alexandria"}, {"formula": "Be", "share_of_atoms": 0.25}], "energy_above_that_mixture_meV_per_atom": 12}, "notes_on_the_results": {"notes": ["Through its 4 H, Ce shares edges with 4 Ce, and corners with 4 Ce (Ce–H–Ce 115°). That count leaves out Be and Ge.", "The crystal lies 104 meV per atom above another structure of this formula, one from Alexandria in space group P3m1. That structure has a formation energy of −0.715 eV per atom and 15.1 Å³ per atom, and is listed with 4 atoms in its primitive cell. On its own mesh of k-points, that structure's gap is 0.1 eV in r²SCAN (a full calculation may find another magnetic order, and a gap that differs by about 1 eV).", "The magnetic order is undecided, since the lowest states are too close to rank with confidence.", "It has no gap, as the valence and conduction bands overlap, by at least 0.30 eV."]}, "run_times": {"relaxation_and_ground_state": ["r²SCAN single point, 8 runs (spin-polarised): from 33 s (8 atoms, 294 k-points, light settings) to 2.0 min (8 atoms, 784 k-points) on 4 vCPUs (Intel Xeon), summing to 7.8 min.", "r²SCAN single point, 5 runs (16 atoms, spin-polarised): from 14 s (147 k-points, light settings) to 38 s (144 k-points, light settings) on 16 vCPUs (Intel Xeon), summing to 2.2 min.", "r²SCAN relaxation, 4 runs (spin-polarised): from 30 s (8 atoms, 300 k-points, 5 steps) to 2.1 min (8 atoms, 384 k-points, 10 steps) on 16 vCPUs, summing to 5.2 min.", "r²SCAN single point (8 atoms, 294 k-points, light settings): 8 s on 4 vCPUs (Intel Xeon).", "r²SCAN single point with band energies, 3 runs (8 atoms, 784 k-points, spin-polarised): from 40 s (bands at 160 k-points) to 52 s (bands at 539 k-points) on 16 vCPUs (Intel Xeon), summing to 2.3 min.", "r²SCAN single point with band energies (8 atoms, 784 k-points, bands at 11 k-points, spin-polarised): 2.1 min on 4 vCPUs (Intel Xeon).", "Together these used 3.2 vCPU-hours."]}}